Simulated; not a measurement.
{"reaction": "[Co(H₂O)₆]²⁺ + CH₄N₂O ⇌ [Co(CH₄N₂O)(H₂O)₅]²⁺ + H₂O", "what": "Binding of CH₄N₂O, to give Co(II) with 1 × urea, at a net charge of +2", "ligand": {"name": "urea", "as_a_neutral_molecule": "CH₄N₂O", "SMILES_without_its_movable_protons,_and_with_its_donors_numbered": "[NH2:2]C([NH2:3])=[O:1]"}, "about": "An equilibrium in water at 25 °C and infinite dilution, of the sort that decides what wet etches, cleans and polishes dissolve and keep in solution. A complex here has one central atom, and is given in its lowest form found, with whatever number of bound waters that has. Ions and ligands are crossed to fill series, so many of these species would really precipitate, polymerise or react further, or form too slowly to be seen, and none of that is considered.", "series": ["Binding of CH₄N₂O, to give M(II) with 1 × urea, at a net charge of +2", "Binding of L, with a charge of 0, to give Co(II) with 1 × L, at a net charge of +2", "Binding of CH₄N₂O, to give Co(II) with n × urea, at a net charge of +2"], "method": {"solvent": "There are two models of the water, both inside a continuum. The fuller one gives each solute 12 explicit outer waters, beyond any that are bound to its centre. The other has no outer waters. The continuum has no hydrogen bonds, and hydrates small or highly charged ions too weakly, so without outer waters a reaction that neutralises charge is often too favourable by many powers of ten.", "structures": "The learned potential OrbMol-v2, with a cheap continuum and corrections from DFT, searched the number of bound waters, the donors, the protons' places, the shape and the conformation. The lowest forms were then relaxed in B3LYP-D4 by PySCF, in C-PCM water with SMD's radii, with def2-SVP on H to F, def2-TZVP on heavier atoms (less the main groups' f functions), and diffuse functions on N, chalcogens and halogens. They were ranked by their free energy in ωB97M-V, the main method, less 8 kJ/mol for each bound water, which is our estimate of its gain from outer waters. The lowest was given outer waters, as were any close second and any likely form with one or two more bound waters, which may last only among outer ones. The lowest of those was then taken, by that method and the potential's vibrations, or by DFT's own where those were in doubt. It's used in every method. The model with no outer waters uses the form from which that cluster was begun, which needn't be its own lowest. Except under its clusters, a species is described below as it is with no outer waters.", "outer_waters": "The learned potential searched about 250 arrangements of the outer waters on that form, and B3LYP-D4 relaxed the whole of the likeliest cluster in which the solute keeps its protons and ligands. Its vibrations are from one-sided differences of DFT's forces, less the potential's estimate of their anharmonic error. A solute X has the chemical potential of X(H₂O)₁₂, less that of (H₂O)₁₂ at a twelfth of the liquid's concentration. One minimum so stands for the liquid's many arrangements. Bound waters may come off as it relaxes, which leaves more than 12 outer ones, and those further ones are subtracted at water's own chemical potential. The solute's conformation isn't searched again among the waters, so it may keep an inner hydrogen bond that they would really open. A free ligand, or an ion with only water's ligands, usually has the mean of two or three independent searches. Any CCSD(T) value with outer waters is ωB97M-V's, plus what CCSD(T) changes in the reaction without them, in which each proton is for this counted as H₃O⁺ less H₂O. There is none if a species has another form among the waters.", "free_energies": "All methods share the terms for nuclear motion: a rigid rotor with B3LYP-D4's unscaled harmonic vibrations, from differences of its forces, with Grimme's free-rotor entropy for modes under about 100 cm⁻¹. Small imaginary wavenumbers, which waters' nearly free turns often give, count as real. The terms include the spin's multiplicity and the symmetry number, which for a complex and its clusters is that of its donors on the nearest ideal polyhedron, halved if it's chiral and its ligand isn't. A linear complex has the whole molecule's, if that is larger. Other forms, conformers and orbital degeneracy aren't counted. Solutes are at 1 mol/L, and water is the pure liquid.", "energies": "Final energies are single points by PySCF, in the def2-TZVPD basis with density fitting, in SMD's continuum of water at 25 °C, with SMD18's radii for Br and I and at least 2 Å for each metal. Elements past Kr have def2's scalar-relativistic core potentials, and there is no other relativity, no spin–orbit coupling and no counterpoise correction. The second continuum is C-PCM, with 1.2 times the van der Waals radii (1.32 Å for H, and at least 2.4 Å for metals) and no surface tensions. The values in a vacuum are on the same structures. There most ions with two or more negative charges don't bind their last electrons, which only the basis holds in. Open shells are unrestricted. Several fillings of the centre's open shell were tried where its levels lie close.", "water": "With outer waters, a water molecule's chemical potential is the step from (H₂O)₁₂ to (H₂O)₁₃, by the means of about 16 searches of each. Without them, it's that of one molecule in the continuum, at 55.34 mol/L.", "properties": "Charges, spins and Wiberg's bond orders are of ωB97M-V's orbitals in SMD, in intrinsic atomic orbitals that are built on the free atoms' Hartree–Fock orbitals. The frontier levels are that calculation's too, where the lowest empty one is often a diffuse state, and the dipole is about the centre of mass.", "tests": "Of 464 species that were searched again with twice the starts, 13 came out over 14 kJ/mol lower with outer waters, which is 2.5 powers of ten in a constant, and 13 as much higher. The largest fall was 25 kJ/mol. Of 925 searches of outer waters on ions that had several, 1 ended over 25 kJ/mol above their middle one, or the lower of two. Such a stray is left out, but wouldn't be noticed in a complex with a ligand, which nearly always has only one. In 189 reactions with no outer waters, ωB97M-V/def2-QZVPPD was 2.9 kJ/mol from the main method on average (4.2% of their free energies' mean size). In 189 reactions with no outer waters, ωB97M-V by Psi4 was 0.9 kJ/mol from the main method on average (1.3% of their free energies' mean size).", "runs": "The runs below include those on rival forms, whose warnings needn't apply to the forms that are used."}, "doubts": ["Some of these results are doubtful; see the notes after them."], "results": [{"model": "with 12 outer waters", "equation": "[Co(H₂O)₆]²⁺ + CH₄N₂O ⇌ [Co(CH₄N₂O)(H₂O)₅]²⁺ + H₂O", "known_error": "Against 553 binding constants that were measured, or follow from measured constants, ωB97M-V's values with 12 outer waters were 2.5 powers of ten off on average (50% of their mean size), with a mean error of +1.8. The other methods' average misses were: PBE0-D3(BJ) 3.3, r²SCAN-D4 2.9, CCSD(T) 2.5 (on 131). Between like-charged cases that differ only in the ion or the ligand, the 2741 changes were off by 67% of their measured mean size, and 92% of the 1754 of a power of ten or more had the right sign. Within one oxidation state, the 2708 changes were off by 67% of their measured mean size, and 92% of the 1736 of a power of ten or more had the right sign. The check of ωB97M-V, whose marks were 2 powers of ten, 50% and 85%, was missed. For the 270 with a ligand that we class, like this one, as binding by one donor, the mean error was +0.3, with a standard deviation of 1.9. For the 78 with this case's charges, the mean error was +2.4, with a standard deviation of 1.8. For the 52 with this ion, the mean error was +2.8, with a standard deviation of 2.4. Too few have this ligand to give an error for those.", "scatter": "Independent searches of one solute's outer waters scatter by about 6 kJ/mol, which here is a standard deviation of about 1.3 in the value.", "log₁₀ K of binding": {"ωB97M-V": 1.9, "PBE0-D3(BJ)": 1.3, "r²SCAN-D4": 1.4}, "agreement": "The 3 methods agree in sign, and span 0.6, or 32% of ωB97M-V's value. They share the structures and the model of the water, whose errors aren't in that spread."}, {"model": "with no outer waters", "equation": "[Co(H₂O)₆]²⁺ + CH₄N₂O ⇌ [Co(CH₄N₂O)(H₂O)₅]²⁺ + H₂O", "known_error": "Against 553 binding constants that were measured, or follow from measured constants, ωB97M-V's values with no outer waters were 9.3 powers of ten off on average (185% of their mean size), with a mean error of +9.3. The other methods' average misses were: PBE0-D3(BJ) 10.0, r²SCAN-D4 10.1, LC-ωPBE-D3(BJ) 10.4, CCSD(T) 9.1 (on 188). Between like-charged cases that differ only in the ion or the ligand, the 2741 changes were off by 121% of their measured mean size, and 93% of the 1754 of a power of ten or more had the right sign. Within one oxidation state, the 2708 changes were off by 120% of their measured mean size, and 93% of the 1736 of a power of ten or more had the right sign. The check of ωB97M-V, whose marks were 2 powers of ten, 50% and 85%, was missed. For the 270 with a ligand that we class, like this one, as binding by one donor, the mean error was +6.9, with a standard deviation of 5.1. For the 78 with this case's charges, the mean error was +4.3, with a standard deviation of 3.5. For the 52 with this ion, the mean error was +7.8, with a standard deviation of 5.1. Too few have this ligand to give an error for those.", "log₁₀ K of binding": {"ωB97M-V": 0.8, "PBE0-D3(BJ)": 0.8, "r²SCAN-D4": 0.8, "LC-ωPBE-D3(BJ)": 0.7}, "agreement": "The 4 methods agree in sign, and span 0.1. They share the structures and the model of the water, whose errors aren't in that spread.", "in_another_continuum": {"ωB97M-V in C-PCM": 1.8}}], "free_energy's_parts_kJ_per_mol": {"ωB97M-V energy in a vacuum": -136.6, "ωB97M-V SMD solvation": 113.7, "B3LYP-D4 nuclear motion, with spin and symmetry": 18.5, "total with no outer waters": -4.4, "ωB97M-V change to the model with outer waters": -6.4, "total with 12 outer waters": -10.8}, "second_search": {"about": "The species were searched again, with twice the starts and other random numbers, and their outer waters once more. The record's other values are the first search's.", "equation": "[Co(H₂O)₆]²⁺ + CH₄N₂O ⇌ [Co(CH₄N₂O)(H₂O)₅]²⁺ + H₂O", "ωB97M-V's log₁₀ K of binding": {"with 12 outer waters": 3.2, "with no outer waters": 0.0}, "ωB97M-V_free_energy_above_the_first_search's_form_with_no_outer_waters_kJ_per_mol": {"[Co(H₂O)₆]²⁺": -1.3, "CH₄N₂O": 0.1, "[Co(CH₄N₂O)(H₂O)₅]²⁺": 3.3}}, "species": [{"species": "[Co(H₂O)₆]²⁺", "spin": "quartet", "spins_tried": ["quartet"], "ωB97M-V_⟨S²⟩": 3.754, "coordination_number": 6, "shape": "octahedral", "bonds_to_the_centre": [{"donor": "H₂O", "B3LYP-D4_lengths_Å": [2.112, 2.113, 2.113, 2.126, 2.126, 2.126], "ωB97M-V_bond_orders": [0.16, 0.16, 0.16, 0.16, 0.16, 0.16]}], "ωB97M-V_charges_e": {"Co": 1.44, "H₂O, on average": 0.09}, "ωB97M-V_spin_on_the_centre": 2.8, "most_positive_proton": {"on": "O", "ωB97M-V_charge_e": 0.436, "B3LYP-D4_bond_length_Å": 0.971}, "ωB97M-V_levels_eV": {"highest filled": -10.672, "lowest empty": 0.311}, "ωB97M-V_dipole_D": 8.37, "ωB97M-V_SMD_solvation_energy_kJ_per_mol": -928.8, "B3LYP-D4_zero_point_energy_kJ_per_mol": 384.8, "B3LYP-D4_symmetric_stretch_of_the_bonds_to_the_centre_cm⁻¹": 346, "symmetry_number": 24, "searched": {"relaxations by the learned potential": 396, "constitutions ranked by DFT": 13, "forms that DFT began to relax": 12}, "other_forms": [{"form": "[Co(H₂O)₅]²⁺", "spin": "quartet", "shape": "trigonal bipyramidal", "donors": {"H₂O": 5}, "free_energy_above_it_with_no_outer_waters_kJ_per_mol": {"ωB97M-V": 27.5, "PBE0-D3(BJ)": 23.6, "r²SCAN-D4": 29.8, "LC-ωPBE-D3(BJ)": 21.7}}], "its_clusters_with_outer_waters": [{"hydrogen_bonds_given_to_the_outer_waters": 12, "hydrogen_bonds_taken_from_them": 6, "ωB97M-V_charge_on_them_e": 0.52, "B3LYP-D4_bonds_to_the_centre_Å": {"H₂O": [2.138, 2.142, 2.143, 2.153, 2.156, 2.156]}, "ωB97M-V_chemical_potential_less_that_with_no_outer_waters_kJ_per_mol": -12.3}, {"hydrogen_bonds_given_to_the_outer_waters": 12, "hydrogen_bonds_taken_from_them": 3, "ωB97M-V_charge_on_them_e": 0.63, "B3LYP-D4_bonds_to_the_centre_Å": {"H₂O": [2.072, 2.134, 2.137, 2.148, 2.15, 2.172]}, "ωB97M-V_chemical_potential_less_that_with_no_outer_waters_kJ_per_mol": -23.4}, {"hydrogen_bonds_given_to_the_outer_waters": 12, "hydrogen_bonds_taken_from_them": 4, "ωB97M-V_charge_on_them_e": 0.59, "B3LYP-D4_bonds_to_the_centre_Å": {"H₂O": [2.073, 2.13, 2.151, 2.156, 2.162, 2.167]}, "ωB97M-V_chemical_potential_less_that_with_no_outer_waters_kJ_per_mol": -14.9}]}, {"species": "CH₄N₂O", "spin": "singlet", "most_positive_proton": {"on": "N", "ωB97M-V_charge_e": 0.345, "B3LYP-D4_bond_length_Å": 1.014}, "ωB97M-V_most_negative_donor's_charge_e": -0.74, "ωB97M-V_levels_eV": {"highest filled": -10.119, "lowest empty": 1.067}, "ωB97M-V_dipole_D": 6.55, "ωB97M-V_SMD_solvation_energy_kJ_per_mol": -63.9, "B3LYP-D4_zero_point_energy_kJ_per_mol": 162.2, "symmetry_number": 2, "searched": {"relaxations by the learned potential": 132, "constitutions ranked by DFT": 1, "forms that DFT began to relax": 2}, "its_clusters_with_outer_waters": [{"hydrogen_bonds_given_to_the_outer_waters": 4, "hydrogen_bonds_taken_from_them": 3, "ωB97M-V_charge_on_them_e": -0.08, "ωB97M-V_chemical_potential_less_that_with_no_outer_waters_kJ_per_mol": 9.9}, {"hydrogen_bonds_given_to_the_outer_waters": 2, "hydrogen_bonds_taken_from_them": 3, "ωB97M-V_charge_on_them_e": -0.14, "ωB97M-V_chemical_potential_less_that_with_no_outer_waters_kJ_per_mol": 6.2}, {"hydrogen_bonds_given_to_the_outer_waters": 1, "hydrogen_bonds_taken_from_them": 3, "ωB97M-V_charge_on_them_e": -0.14, "ωB97M-V_chemical_potential_less_that_with_no_outer_waters_kJ_per_mol": 19.6}]}, {"species": "[Co(CH₄N₂O)(H₂O)₅]²⁺", "spin": "quartet", "spins_tried": ["quartet"], "ωB97M-V_⟨S²⟩": 3.754, "coordination_number": 6, "shape": "octahedral", "opposite_each_other": ["H₂O and H₂O", "H₂O and H₂O", "H₂O and carbonyl O of CH₄N₂O"], "bonds_to_the_centre": [{"donor": "carbonyl O of CH₄N₂O", "B3LYP-D4_lengths_Å": [2.054], "ωB97M-V_bond_orders": [0.2]}, {"donor": "H₂O", "B3LYP-D4_lengths_Å": [2.126, 2.127, 2.133, 2.135, 2.146], "ωB97M-V_bond_orders": [0.16, 0.16, 0.15, 0.15, 0.15]}], "ωB97M-V_charges_e": {"Co": 1.43, "CH₄N₂O": 0.1, "H₂O, on average": 0.09}, "ωB97M-V_spin_on_the_centre": 2.8, "most_positive_proton": {"on": "O", "ωB97M-V_charge_e": 0.437, "B3LYP-D4_bond_length_Å": 0.971}, "ωB97M-V_levels_eV": {"highest filled": -10.342, "lowest empty": 0.378}, "ωB97M-V_dipole_D": 7.07, "ωB97M-V_SMD_solvation_energy_kJ_per_mol": -848.2, "B3LYP-D4_zero_point_energy_kJ_per_mol": 490.4, "symmetry_number": 4, "searched": {"relaxations by the learned potential": 176, "constitutions ranked by DFT": 20, "forms that DFT began to relax": 9}, "B3LYP-D4_harmonic_wavenumbers_cm⁻¹": "37 49 54 84 96 106 115 118 129 134 138 142 149 160 170 182 212 218 218 245 296 312 328 334 349 383 385 401 412 426 463 532 536 560 566 573 597 617 656 780 1036 1056 1140 1485 1559 1578 1580 1581 1585 1589 1608 1627 3499 3568 3656 3696 3746 3749 3750 3752 3753 3822 3826 3826 3827 3827", "B3LYP-D4_atoms_Å": "Co 0.000 0.000 0.000; N -1.791 -2.894 0.331; C -2.400 -1.875 -0.300; N -3.713 -1.979 -0.583; O -1.772 -0.824 -0.631; H -2.288 -3.749 0.558; H -0.781 -2.851 0.454; H -4.181 -1.199 -1.033; H -4.248 -2.810 -0.355; O 0.981 -1.897 0.212; O 1.805 0.966 0.577; O 0.560 0.160 -2.054; O -0.565 -0.120 2.046; O -0.816 1.960 -0.204; H 1.610 -1.965 0.950; H 1.460 -2.211 -0.572; H 1.797 1.935 0.521; H 2.140 0.758 1.465; H 1.445 0.521 -2.221; H 0.516 -0.665 -2.565; H 0.050 0.285 2.679; H -0.747 -1.010 2.391; H -1.142 2.353 0.622; H -1.556 2.027 -0.829", "its_clusters_with_outer_waters": [{"hydrogen_bonds_given_to_the_outer_waters": 12, "hydrogen_bonds_taken_from_them": 4, "ωB97M-V_charge_on_them_e": 0.51, "B3LYP-D4_bonds_to_the_centre_Å": {"carbonyl O of CH₄N₂O": [2.095], "H₂O": [2.106, 2.148, 2.152, 2.174, 2.182]}, "ωB97M-V_chemical_potential_less_that_with_no_outer_waters_kJ_per_mol": -20.4}], "the_first_cluster's_B3LYP-D4_atoms_Å": "Co 0.000 0.000 0.000; N -1.570 -2.973 0.440; C -2.367 -1.964 0.060; N -3.698 -2.163 0.067; O -1.891 -0.844 -0.318; H -1.979 -3.852 0.752; H -0.559 -2.832 0.418; H -4.316 -1.396 -0.173; H -4.080 -3.056 0.378; O 1.078 -1.885 0.088; O 2.006 0.854 0.097; O 0.097 0.187 -2.142; O -0.236 -0.308 2.070; O -0.794 1.987 0.190; H 1.759 -1.782 0.786; H 1.567 -2.115 -0.741; H 1.967 1.731 0.553; H 2.529 0.273 0.698; H 1.033 0.288 -2.435; H -0.203 -0.673 -2.540; H 0.391 0.180 2.652; H -1.150 -0.145 2.417; H -1.682 2.030 0.624; H -0.942 2.371 -0.706; O 1.715 1.047 3.431; H 1.646 1.307 4.362; H 1.653 1.878 2.898; O 1.382 3.025 1.580; H 0.499 2.905 1.167; H 1.611 3.983 1.518; O 2.280 -2.365 -2.306; H 2.646 -1.467 -2.481; H 3.010 -2.991 -2.422; O -0.380 -2.297 -3.112; H -0.905 -2.803 -2.471; H 0.555 -2.515 -2.898; O 2.810 0.326 -2.451; H 2.758 0.665 -1.526; H 3.358 0.947 -2.953; O 2.120 5.671 1.499; H 1.410 6.276 1.767; H 2.396 5.992 0.626; O 2.966 -0.922 1.947; H 3.898 -1.113 2.129; H 2.661 -0.317 2.660; O -3.596 1.009 -1.452; H -2.994 0.300 -1.126; H -2.994 1.614 -1.931; O -3.388 2.005 1.061; H -3.855 2.834 1.244; H -3.653 1.722 0.146; O -2.795 0.044 2.877; H -2.907 0.379 3.779; H -3.108 0.771 2.288; O -3.735 -4.941 1.110; H -4.009 -5.148 2.017; H -3.969 -5.730 0.597; O -1.366 2.459 -2.445; H -1.078 3.115 -3.097; H -0.803 1.659 -2.580"}], "notes_on_the_results": {"doubts": ["[Co(CH₄N₂O)(H₂O)₅]²⁺: In a cluster with outer waters: It has an imaginary wavenumber of 123i cm⁻¹, which was counted as real, so it may not be a minimum."]}, "run_times": ["a search by a learned potential (OrbMol-v2, with a cheap continuum), with single points by B3LYP-D4 in C-PCM water in PySCF, 4 runs (3 to 22 atoms): 18 to 286 s each on 8 vCPUs (AMD EPYC).", "relaxation of the likeliest forms by B3LYP-D4 in C-PCM water, in PySCF, 5 runs (16 to 22 atoms): 169 to 1,534 s each on 8 vCPUs (AMD EPYC, Intel Xeon).", "a search by a learned potential (OrbMol-v2, with a cheap continuum), with single points and forces by B3LYP-D4 in C-PCM water in PySCF, 2 runs (22 to 27 atoms): 264 to 1,550 s each on 8 vCPUs (AMD EPYC).", "relaxation of the likeliest forms by B3LYP-D4 in C-PCM water, in PySCF, 3 runs (3 to 8 atoms): 17 to 35 s each on 4 vCPUs (AMD EPYC).", "vibrations by B3LYP-D4 in C-PCM water, in PySCF, 3 runs (3 to 8 atoms): 5 to 46 s each on 4 vCPUs (AMD EPYC, Intel Xeon).", "def2-TZVPD single points in PySCF, in four functionals in SMD water, and in ωB97M-V also in C-PCM and a vacuum, 19 runs (3 to 24 atoms): 11 to 1,119 s each on 4 vCPUs (AMD EPYC, Intel Xeon).", "vibrations by B3LYP-D4 in C-PCM water, in PySCF, 6 runs (16 to 24 atoms): 204 to 900 s each on 16 vCPUs (AMD EPYC, Intel Xeon).", "a search of outer waters by a learned potential (OrbMol-v2, with a cheap continuum), 10 runs (44 to 60 atoms): 528 to 1,204 s each on 32 vCPUs (AMD EPYC, Intel Xeon).", "relaxation with outer waters by B3LYP-D4 in C-PCM water, in PySCF, 8 runs (44 to 55 atoms): 217 to 1,806 s each on 16 vCPUs (AMD EPYC, Intel Xeon).", "vibrations with outer waters by B3LYP-D4 in C-PCM water, in PySCF, 24 runs (44 to 60 atoms): 1,134 to 3,118 s each on 32 vCPUs (AMD EPYC, Intel Xeon).", "def2-TZVPD single points in PySCF, in three functionals in SMD water, 4 runs (55 atoms): 1,372 to 1,716 s each on 16 vCPUs (AMD EPYC).", "def2-TZVPD single points in PySCF, in three functionals in SMD water, 4 runs (44 atoms): 898 to 1,211 s each on 8 vCPUs (AMD EPYC, Intel Xeon).", "relaxation of the likeliest forms by B3LYP-D4 in C-PCM water, in PySCF, 2 runs (27 atoms): 1,967 to 4,295 s each on 16 vCPUs (AMD EPYC).", "relaxation with outer waters by B3LYP-D4 in C-PCM water, in PySCF, 2 runs (60 atoms): 1,261 to 2,069 s each on 32 vCPUs (AMD EPYC).", "def2-TZVPD single points in PySCF, in three functionals in SMD water, 2 runs (60 atoms): 1,104 to 1,306 s each on 32 vCPUs (AMD EPYC, Intel Xeon).", "a search by a learned potential (OrbMol-v2, with a cheap continuum), with single points by B3LYP-D4 in C-PCM water in PySCF, 2 runs (22 atoms): 190 to 271 s each on 16 vCPUs (AMD EPYC).", "a search by a learned potential (OrbMol-v2, with a cheap continuum), with single points and forces by B3LYP-D4 in C-PCM water in PySCF, 3 runs (8 to 27 atoms): 54 to 1,068 s each on 16 vCPUs (AMD EPYC, Intel Xeon)."]}